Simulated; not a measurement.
{"formula": "La3PtAg", "space_group": "P-1", "property": "plasma frequency and Fermi velocity", "method": {"name": "r²SCAN", "program": "The DFT code and BoltzTraP2 26.3.1", "known_error": "In our tests on 28 metals, its plasma frequencies missed the measured ones by 13% in the median and were mostly too high, most of all in the magnets Fe and FeSn, at 1.7 and 2.6 times the measured."}, "notes": ["BoltzTraP2 interpolated the bands from 2928 irreducible k-points. The sums over the Fermi surface are at 300 K, without spin–orbit coupling. The plasma frequency is Drude's, unscreened. All electrons are taken to have one mean free path λ, which isn't calculated. Correlations that make electrons heavier are left out."], "structure": {"cell": {"a": 5.892, "b": 6.832, "c": 8.385, "alpha": 99.37, "beta": 102.25, "gamma": 112.6}, "sites": [["La", "2i", 0.0648, 0.2, 0.3226], ["La", "2i", 0.2951, 0.8182, 0.1209], ["La", "2i", 0.3215, 0.4509, 0.7457], ["Pt", "2i", 0.2365, 0.1868, 0.9883], ["Ag", "2i", 0.3565, 0.7697, 0.4902]], "relaxed_in": "r²SCAN", "starting_structure": "a calculated one from the Alexandria database"}, "values": {"plasma_frequency_eV": 2.29, "rms_fermi_velocity_1e5_m_per_s": 2.6, "resistivity_times_mean_free_path_1e-16_ohm_m2": 26.2, "lowest_plasma_frequency_eV": 2.07, "highest_plasma_frequency_eV": 2.42, "resistivity_times_mean_free_path_along_best_axis_1e-16_ohm_m2": 23.6, "resistivity_times_mean_free_path_along_worst_axis_1e-16_ohm_m2": 31.2}, "ground_state": {"method": "r²SCAN", "program": "dft", "energy_above_hull_meV_per_atom": 65, "magnetic_order": "none", "kind_of_order_is_decided_in_this_method": false}, "notes_on_the_results": {"notes": ["The plasma frequency is 2.42 eV at 24° from [01−1], 2.37 at 7° from a and 2.07 at 15° from [111], with a root mean square of 2.29. On their own k-mesh, these sums have 0.87 states per eV and atom at the Fermi level.", "The resistivity times λ is 23.6 × 10⁻¹⁶ Ω m² at 15° from [01−1], 24.8 at 12° from a and 31.2 at 15° from [111], with a harmonic mean of 26.2."]}, "run_times": {"this_property": ["r²SCAN single point with band energies, 9 runs (10 atoms, 168 k-points): from 12 s (bands at 141 k-points) to 1.7 min (bands at 1,042 k-points) on 16 vCPUs, summing to 6.9 min.", "BoltzTraP2, band interpolation and Boltzmann transport, 4 runs (10 atoms): from 2 s (7 bands, 141 irreducible k-points) to 46 s (8 bands, 2,928 irreducible k-points) on 4 vCPUs (AMD EPYC), summing to 58 s.", "Together these used 1.9 vCPU-hours."]}}